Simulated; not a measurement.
{"formula": "NpAm6O12", "space_group": "R-3", "property": "orbital make-up of the electronic states", "method": {"name": "r²SCAN+U (U = 1 eV on Np), with Löwdin's projections of the states", "program": "dft", "known_error": "We haven't tested it with a U on an f shell, and without a U another choice of orbitals often changes a share by 10 to 60% of itself, and typically moves a centre by 0.1 eV, or by 0.3 for an early metal's d and 0.7 for a metal's p."}, "notes": ["The DFT code projects the states on free atoms' orbitals, made orthogonal by Löwdin's method, and our own script averages over energy, so counts and shares are approximate.", "A shell's centre is the mean energy of the middle 80% of its filled states, over all its element's atoms, and its marks are the means around their 10% and 90% points. Its count includes its share of the bonds, so a formally empty shell has one too.", "What a shell has below the lowest energy that is counted, as in the 2s bands of N, O and F, is left out, so its count can be short.", "Energies are from the Fermi level, and states are counted down to −12 eV. A shell may have gaps between its marks, so its centre is a mean and needn't be a level. Weight in a distant band can pull a mark far out, and the centre too.", "The U lowers the filled states of the shell that it acts on and raises the empty ones, so these figures depend on its size.", "In reality the 5f states of Np and Am are much changed by spin–orbit coupling and by correlation, which are left out, so their figures are only a rough guide.", "Densities of states are of both spins, and are converged to about 5%, except beside narrow peaks and in dips. Those at the Fermi level are averaged over about 0.1 eV, so beside a steep edge they take in its tail.", "The rest of the states lies in shells that aren't named, such as most elements' outer s, or in no orbital, as between the atoms. Most metals' empty p shells aren't projected on, so their neighbours' counts and shares take in part of that weight.", "The d shells of Np and Am are wide enough to take in part of the neighbours' states, so their weight in the filled states and at the Fermi level can be too high.", "The remaining notes are on the crystal's structure and ground state.", "Nearly all the compounds of Am from which the hull is built are copies of like elements' compounds, so a missing competing phase is likelier than usual.", "A partly filled 5f shell has several states in r²SCAN, and a calculation can end in one that is up to 0.1 eV per atom above the lowest, with another gap and another ranking of the magnetic orders. In our tests against measurement, r²SCAN bound trivalent americium too weakly, by about 0.8 eV for each Am atom, and tetravalent by 0.4. So it can make americium divalent where it really isn't.", "The ground state's moments on neptunium and americium are the spins alone, without the orbital moments that spin–orbit coupling brings. The real moments on neptunium and americium, and their order, may be quite different, or they may vanish.", "r²SCAN+U can choose the wrong magnetic order, or give one to a crystal that really has none."], "caution": "The crystal's structure or ground state is in some doubt; see the notes after the results.", "values": {"filled_shells": {"Np 6d": {"electrons_per_atom": 1.5, "centre_eV": -5.05, "lower_mark_eV": -5.8, "upper_mark_eV": -3.6}, "Np 5f": {"electrons_per_atom": 3.6, "centre_eV": -2.41, "lower_mark_eV": -4.5, "upper_mark_eV": -0.8}, "Am 6d": {"electrons_per_atom": 1.2, "centre_eV": -4.56, "lower_mark_eV": -5.6, "upper_mark_eV": -2.8}, "Am 5f": {"electrons_per_atom": 6.2, "centre_eV": -1.02, "lower_mark_eV": -3.0, "upper_mark_eV": -0.4}, "O 2p": {"electrons_per_atom": 4.7, "centre_eV": -4.07, "lower_mark_eV": -5.4, "upper_mark_eV": -2.8}}, "states_at_the_fermi_level_per_eV_per_atom": 0.47, "mean_states_per_eV_per_atom_in_ranges_from_the_fermi_level": {"−1.5 to 0 eV": 1.23, "−0.3 to 0 eV": 0.64, "0 to 0.3 eV": 0.24, "0 to 1.5 eV": 0.37}, "shares_at_the_fermi_level_percent": {"Am 5f": 77, "O 2p": 16, "Np 5f": 3, "Am 6d": 2, "the rest": 2}, "states_at_the_fermi_level_per_eV_per_atom_of_its_element": {"Np 6d": 0.015, "Np 5f": 0.24, "Am 6d": 0.027, "Am 5f": 1.14, "O 2p": 0.12}}, "structure": {"cell": {"a": 10.151, "c": 9.633}, "sites": [["Np", "3a", 0, 0, 0], ["Am", "18f", 0.046, 0.2552, 0.6519], ["O", "18f", 0.0325, 0.2239, 0.4], ["O", "18f", 0.0409, 0.2038, 0.892]], "relaxed_in": "r²SCAN+U (U = 1 eV on Np)", "starting_structure": "a guess, made by putting other elements into another crystal's structure, with its cell estimated from like compounds, by learned potentials and a fit to DFT's volumes"}, "ground_state": {"method": "r²SCAN+U", "program": "dft", "energy_above_hull_meV_per_atom": 0, "magnetic_order": "ferromagnetic"}, "notes_on_the_results": {"notes": ["Within 1.5 eV of the Fermi level the density of states, per eV and atom and averaged over about 0.1 eV, is highest (2.63) at −0.75 eV. It stays above half of that from −0.93 to −0.53 eV. Within 1.5 eV of the Fermi level it is lowest (0.059) at +1.35 eV.", "The remaining notes are on the crystal's structure and ground state.", "A distortion to a lower symmetry strains the crystal by up to 0.2% and shifts atoms by up to 0.02 Å, which is averaged out in the structure that is given.", "The electrons with a U may settle in several states, and this is the lowest that a search found in this cell.", "r²SCAN puts the filled 5f levels of americium too high and the empty ones too low, which can close a gap, and then makes its magnetic order unreliable. Such salts are usually insulators, so the real crystal may well have a gap.", "Spin–orbit coupling takes the ground state's density of states at the Fermi level from 0.47 to 0.60 per eV per atom."]}, "run_times": {"this_property": ["r²SCAN+U single point with density of states (38 atoms, 120 k-points, 560-point k-mesh for the density of states, spin-polarised): 48 min on 16 vCPUs (Intel Xeon)."]}}